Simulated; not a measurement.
{"material": "NiP₃ on AlGaN₂(000-1)", "family": "contacts to nitride semiconductors", "design": {"semiconductor": "AlGaN2", "face": "(000-1)", "contact": "NiP3"}, "name": "NiP₃ on AlGaN₂(000-1)", "semiconductor": "AlGaN2", "semiconductor_face": "(000-1)", "contact": "NiP3", "contact_structure": "relaxed from COD 1526484", "contact_space_group": "Im-3", "spin": "none, so any magnetic order is left out", "terminating_element": null, "segregated_element": null, "method": "Periodic cells of alternating semiconductor and contact, each with two interfaces and its own orientation of the contact, which takes the strain. The learned potential PET-MAD chose each cell's endings and arrangement. Our DFT code then relaxed all but the semiconductor's middle in r²SCAN (PAW, 480 eV). A barrier joins r²SCAN's Fermi level to the bulk's HSE06 band edges through the electrostatic potential in that middle, with spin–orbit coupling in the valence edge. It is the named face's, and the interface energy is the mean of that face's and the opposite one's. The interface energy is against the bulk semiconductor and the strained contact, whose strain energy is the learned potential's, at the chemical potentials given, which are in the middle of any range that is left free, and against the pure element for any added atoms. That with no reservoir has each cell at the potentials that favour it least, of those that the two crystals allow with the difference between the two mixed elements held as given. A relaxation has settled once its forces are under 0.12 eV/Å and the next step promises under 0.03 eV, or once they are under 0.35 eV/Å and two steps have gained under 0.03 eV.", "check_against_measurements": {"summary": "This method failed its comparison with measurements on such contacts. Against published electron barriers of 13 contacts on GaN and AlN, it was 1.16 eV off (root mean square), though studies of n-type and p-type layers differ by more than that among themselves. Within one study, the difference between two contacts was 1.00 eV off, which is worse than the 0.42 eV of predicting none. AlGaN₂, BN, most compounds and interface energies are unchecked. That comparison came before the search was made to favour stoichiometric faces, and a rerun of most of its cases was still worse than predicting none. The calculated gaps of GaN and AlN are 3.15 and 5.61 eV, against a measured 3.43 (Liu et al., MRS Proceedings) and 6.02 (Physical Review B 82, 075208, 2010). So these values are this method's, and aren't known to be a real contact's.", "properties": {}}, "notes": ["across this face the ordered alloy is a stack of pure planes, and each face is tried with only three of its four endings, so which parent compound's layer the contact meets, and a surplus of up to a plane, needn't be a preference", "on this polar face the barrier is rough, as the potential's slope in the semiconductor's middle is followed in a straight line to the face", "every interface is clean and at 0 K; the search lets the outer 3 to 4 Å of each crystal mix, which for a reactive metal can take up most or all of the contact, as that may be only 11 Å thick", "the search is short and can miss the lowest arrangement, and the barriers have no image lowering or band bending", "the k-mesh is shifted to leave out the zone's centre, so states at a band's very edge aren't sampled; a negative barrier means that the Fermi level lies in the band, and its size is rough", "VASP supplied the band edges' small steps from the k-mesh to the true extrema, and the spin–orbit shift", "the two mixed elements' chemical potentials differ as the energies of formation of AlN and GaN do, or as nearly as the contact allows", "in choosing the cells, any more or less N than a stoichiometric face has was priced at whichever end of the semiconductor's range of chemical potentials favours it least", "AlGaN₂ is an ordered crystal, which stands for the alloy with equal parts", "the search could add or remove outer atoms, so the element that meets the contact needn't be the one that usually ends this face"], "electron_barrier_eV": 1.7, "hole_barrier_eV": 2.48, "hse06_band_gap_eV": 4.18, "interface_energy_J_per_m2": 1.98, "interface_energy_with_no_reservoir_J_per_m2": 2.14, "values_are": "means over the cells", "cells_without_a_result": 0, "barrier_standard_error_eV": 0.19, "barrier_standard_error_is": "from the 0.27 eV by which such a contact's cells usually scatter", "chemical_potentials_against_the_elements_eV": {"Al": -2.6, "Ga": -0.65, "N": -0.65, "Ni": -0.67, "P": -0.22}, "cells": [{"contact_face": "(211)", "contact_strains_percent": [-1.2, -6.8], "area_angstrom2": 68.5, "formula": "Al40Ga32N72Ni20P53", "electron_barrier_eV": 1.78, "hole_barrier_eV": 2.4, "interface_energy_J_per_m2": 1.85, "rough_electron_barrier_at_the_opposite_face_eV": 1.17, "k_mesh": [4, 4, 1], "largest_force_eV_per_angstrom": 0.03, "relaxation_settled": true, "thickest_mixed_layer_angstrom": 0.0, "contact_atoms": 73, "contact_atoms_over_3.6_angstrom_from_the_semiconductors": 50, "structure_from_the_learned_potential": {"lattice_angstrom": [[6.291, 0.0, 0.0], [0.0, 10.896, 0.0], [-0.64, -3.109, 38.186]], "species": ["P", "P", "P", "P", "Ni", "Ni", "P", "P", "P", "P", "P", "Ni", "P", "Ni", "P", "P", "Ni", "P", "N", "Al", "Al", "Al", "Al", "Al", "Al", "Al", "N", "N", "N", "N", "N", "N", "Al", "N", "Ga", "Ga", "Ga", "Ga", "N", "Ga", "Ga", "Ga", "N", "N", "N", "N", "N", "N", "N", "Ga", "Al", "Al", "Al", "Al", "Al", "Al", "Al", "Al", "N", "N", "N", "N", "N", "N", "N", "N", "Ga", "Ga", "Ga", "Ga", "Ga", "Ga", "Ga", "Ga", "N", "N", "N", "N", "N", "N", "N", "N", "Al", "Al", "Al", "Al", "Al", "Al", "Al", "Al", "N", "N", "N", "N", "N", "N", "N", "N", "Ga", "Ga", "Ga", "Ga", "Ga", "Ga", "Ga", "Ga", "N", "N", "N", "N", "N", "N", "N", "N", "Al", "Al", "Al", "Al", "Al", "Al", "Al", "Al", "N", "N", "N", "N", "N", "N", "N", "N", "Ga", "Ga", "Ga", "Ga", "Ga", "Ga", "Ga", "Ga", "N", "N", "N", "N", "N", "N", "N", "N", "Al", "Al", "Al", "Al", "Al", "Al", "Al", "Al", "N", "N", "N", "N", "N", "N", "N", "N", "P", "P", "P", "P", "Ni", "Ni", "Ni", "P", "P", "P", "P", "Ni", "Ni", "P", "P", "P", "P", "P", "P", "Ni", "Ni", "P", "P", "P", "P", "P", "P", "Ni", "Ni", "P", "P", "P", "P", "P", "P", "Ni", "Ni", "P", "P", "P", "P", "P", "P", "Ni", "Ni", "P", "P", "P", "P", "P", "P", "Ni", "Ni", "P", "P"], "cartesian_positions_angstrom": [[6.35, 1.933, -15.579], [2.497, 6.449, -15.139], [4.474, 4.513, -15.02], [1.289, 0.33, -14.683], [0.378, 9.204, -14.524], [0.098, 3.782, -14.254], [5.532, 7.296, -14.166], [1.706, 3.037, -12.904], [4.244, 0.976, -13.751], [3.371, 4.454, -13.019], [0.312, 5.702, -12.96], [2.414, 6.469, -12.935], [5.839, 10.577, -12.879], [3.672, 9.933, -12.813], [4.958, 2.838, -12.783], [1.847, 8.72, -12.8], [2.293, 0.989, -12.891], [4.102, 7.812, -12.645], [1.555, 0.906, -9.994], [6.266, -0.026, -10.481], [3.149, 10.884, -10.526], [6.297, 5.474, -10.483], [1.574, 8.198, -10.444], [4.76, 2.725, -10.381], [3.153, 5.469, -10.48], [4.693, 8.155, -10.375], [3.167, 3.641, -9.934], [4.716, 0.904, -9.922], [0.032, 3.661, -9.916], [1.579, 6.369, -9.918], [6.273, 9.065, -9.912], [4.723, 6.327, -9.886], [1.59, 2.749, -10.502], [3.137, 9.094, -9.854], [4.714, 0.9, -7.92], [6.286, 9.074, -7.907], [6.307, 3.644, -7.917], [1.576, 6.359, -7.913], [1.579, 2.716, -7.3], [3.139, 9.085, -7.887], [3.148, 3.635, -7.922], [4.72, 6.34, -7.898], [4.727, 2.725, -7.303], [6.292, 10.895, -7.296], [4.715, 8.164, -7.278], [3.137, 10.907, -7.285], [3.141, 5.443, -7.279], [1.565, 8.17, -7.273], [0.009, 5.45, -7.273], [1.569, 0.905, -7.948], [6.295, 5.446, -5.366], [1.571, 8.171, -5.365], [0.002, 0.001, -5.376], [1.576, 2.719, -5.378], [3.145, 5.445, -5.368], [4.718, 8.17, -5.368], [3.143, 10.901, -5.372], [4.722, 2.723, -5.381], [4.719, 6.352, -4.818], [-0.002, 9.081, -4.82], [4.719, 0.908, -4.825], [0.003, 3.628, -4.824], [1.574, 6.355, -4.815], [3.145, 9.082, -4.821], [1.571, 0.907, -4.82], [3.148, 3.627, -4.824], [4.718, 6.356, -2.846], [0.0, 9.08, -2.846], [4.718, 0.908, -2.846], [0.0, 3.632, -2.846], [1.573, 6.356, -2.846], [3.145, 9.08, -2.846], [1.573, 0.908, -2.846], [3.145, 3.632, -2.846], [6.291, 5.448, -2.178], [1.573, 8.172, -2.178], [0.0, 0.0, -2.178], [1.573, 2.724, -2.178], [3.145, 5.448, -2.178], [4.718, 8.172, -2.178], [3.145, 10.896, -2.178], [4.718, 2.724, -2.178], [6.291, 5.448, -0.286], [1.573, 8.172, -0.286], [0.0, 0.0, -0.286], [1.573, 2.724, -0.286], [3.145, 5.448, -0.286], [4.718, 8.172, -0.286], [3.145, 10.896, -0.286], [4.718, 2.724, -0.286], [4.718, 6.356, 0.286], [0.0, 9.08, 0.286], [4.718, 0.908, 0.286], [0.0, 3.632, 0.286], [1.573, 6.356, 0.286], [3.145, 9.08, 0.286], [1.573, 0.908, 0.286], [3.145, 3.632, 0.286], [4.718, 6.356, 2.252], [0.0, 9.08, 2.252], [4.718, 0.908, 2.252], [0.0, 3.632, 2.252], [1.573, 6.356, 2.252], [3.145, 9.08, 2.252], [1.573, 0.908, 2.252], [3.145, 3.632, 2.252], [6.291, 5.448, 2.919], [1.573, 8.172, 2.919], [0.0, 0.0, 2.919], [1.573, 2.724, 2.919], [3.145, 5.448, 2.919], [4.718, 8.172, 2.919], [3.145, 10.896, 2.919], [4.718, 2.724, 2.919], [6.284, 5.448, 4.805], [1.577, 8.176, 4.804], [0.006, 0.006, 4.807], [1.576, 2.719, 4.81], [3.144, 5.444, 4.808], [4.724, 8.172, 4.806], [3.146, 10.902, 4.81], [4.715, 2.723, 4.81], [4.711, 6.354, 5.389], [0.006, 9.09, 5.384], [4.722, 0.906, 5.401], [0.0, 3.624, 5.383], [1.567, 6.356, 5.372], [3.151, 9.087, 5.376], [1.573, 0.909, 5.421], [3.142, 3.625, 5.408], [0.006, 3.616, 7.326], [1.558, 6.347, 7.314], [3.177, 9.101, 7.32], [0.014, 9.099, 7.331], [4.724, 0.902, 7.352], [3.126, 3.627, 7.373], [4.694, 6.352, 7.35], [1.576, 0.918, 7.394], [1.598, 8.179, 7.966], [4.745, 8.187, 7.978], [6.28, 5.425, 7.977], [3.105, 5.448, 8.015], [4.731, 2.718, 8.031], [3.16, 0.005, 8.048], [1.548, 2.734, 8.085], [6.283, 10.898, 8.082], [1.694, 8.206, 9.809], [6.163, 5.478, 9.835], [4.707, 8.107, 9.856], [4.687, 2.74, 9.892], [3.16, 5.436, 9.912], [3.131, 10.862, 9.946], [0.054, 0.05, 9.97], [1.605, 2.71, 10.001], [4.669, 6.358, 10.373], [1.44, 6.399, 10.421], [3.164, 3.622, 10.45], [0.098, 9.074, 10.462], [3.223, 9.057, 10.468], [1.604, 0.908, 10.5], [4.727, 0.925, 10.6], [6.264, 3.669, 10.625], [0.975, 6.566, 12.095], [0.193, 8.698, 12.118], [4.299, 1.211, 12.293], [5.825, 3.838, 12.318], [3.597, 3.358, 12.415], [3.692, 8.887, 12.404], [2.058, 0.935, 12.471], [2.625, 5.308, 12.866], [1.849, 9.788, 13.218], [3.929, 6.944, 13.442], [0.868, 2.412, 13.53], [5.876, 6.003, 13.877], [5.835, 0.679, 13.949], [4.827, 9.61, 14.085], [3.579, 3.335, 14.594], [1.463, 5.298, 14.686], [6.066, 7.978, 15.003], [2.738, 6.971, 15.379], [4.802, 1.778, 15.522], [1.69, 8.899, 15.558], [1.654, 3.349, 15.624], [4.821, 4.947, 15.508], [0.611, 10.787, 15.746], [3.678, 9.648, 15.984], [5.969, 3.378, 16.522], [1.821, 1.445, 16.695], [4.914, 8.015, 16.903], [3.778, 0.649, 17.191], [3.802, 6.115, 17.188], [2.711, 4.181, 17.444], [5.734, 10.744, 17.673], [1.551, 8.813, 17.846], [3.925, 2.556, 18.376], [0.625, 1.436, 18.593], [2.733, 7.245, 18.81], [5.884, 3.375, 18.834], [5.885, 8.825, 18.82], [2.759, 10.409, 18.822], [4.853, 5.325, 19.052], [1.553, 4.192, 19.3], [3.931, 8.848, 19.803], [6.035, 6.913, 19.993], [2.775, 2.577, 20.254], [1.712, 6.102, 20.444], [1.682, 0.664, 20.385], [0.577, 9.663, 20.699], [3.68, 5.295, 20.971], [5.787, 3.28, 21.162], [1.821, 8.038, 21.609], [4.856, 6.888, 21.919], [0.656, 1.661, 22.201], [3.796, 8.837, 22.077], [3.825, 3.364, 22.1], [0.71, 4.918, 22.063], [2.623, 10.754, 22.254]]}, "structure_relaxed_in_r2scan": {"lattice_angstrom": [[6.291, 0.0, 0.0], [0.0, 10.896, 0.0], [-0.689, -3.068, 38.19]], "species": ["P", "P", "P", "P", "Ni", "Ni", "P", "P", "P", "P", "P", "Ni", "P", "Ni", "P", "P", "Ni", "P", "N", "Al", "Al", "Al", "Al", "Al", "Al", "Al", "N", "N", "N", "N", "N", "N", "Al", "N", "Ga", "Ga", "Ga", "Ga", "N", "Ga", "Ga", "Ga", "N", "N", "N", "N", "N", "N", "N", "Ga", "Al", "Al", "Al", "Al", "Al", "Al", "Al", "Al", "N", "N", "N", "N", "N", "N", "N", "N", "Ga", "Ga", "Ga", "Ga", "Ga", "Ga", "Ga", "Ga", "N", "N", "N", "N", "N", "N", "N", "N", "Al", "Al", "Al", "Al", "Al", "Al", "Al", "Al", "N", "N", "N", "N", "N", "N", "N", "N", "Ga", "Ga", "Ga", "Ga", "Ga", "Ga", "Ga", "Ga", "N", "N", "N", "N", "N", "N", "N", "N", "Al", "Al", "Al", "Al", "Al", "Al", "Al", "Al", "N", "N", "N", "N", "N", "N", "N", "N", "Ga", "Ga", "Ga", "Ga", "Ga", "Ga", "Ga", "Ga", "N", "N", "N", "N", "N", "N", "N", "N", "Al", "Al", "Al", "Al", "Al", "Al", "Al", "Al", "N", "N", "N", "N", "N", "N", "N", "N", "P", "P", "P", "P", "Ni", "Ni", "Ni", "P", "P", "P", "P", "Ni", "Ni", "P", "P", "P", "P", "P", "P", "Ni", "Ni", "P", "P", "P", "P", "P", "P", "Ni", "Ni", "P", "P", "P", "P", "P", "P", "Ni", "Ni", "P", "P", "P", "P", "P", "P", "Ni", "Ni", "P", "P", "P", "P", "P", "P", "Ni", "Ni", "P", "P"], "cartesian_positions_angstrom": [[6.436, 1.878, -15.607], [2.551, 6.393, -15.146], [4.573, 4.468, -15.086], [1.378, 0.264, -14.714], [0.422, 9.174, -14.518], [0.188, 3.748, -14.306], [5.557, 7.274, -14.177], [1.781, 3.015, -12.95], [4.283, 0.945, -13.728], [3.46, 4.418, -13.107], [0.353, 5.642, -12.984], [2.485, 6.387, -12.94], [5.813, 10.503, -12.872], [3.674, 9.895, -12.743], [5.04, 2.824, -12.816], [1.86, 8.615, -12.796], [2.337, 0.941, -12.904], [4.123, 7.789, -12.649], [1.54, 0.92, -9.973], [6.254, -0.023, -10.499], [3.138, 10.898, -10.563], [6.289, 5.476, -10.52], [1.567, 8.204, -10.457], [4.756, 2.723, -10.427], [3.131, 5.497, -10.526], [4.684, 8.159, -10.388], [3.171, 3.659, -9.941], [4.707, 0.91, -9.908], [0.028, 3.662, -9.918], [1.557, 6.378, -9.894], [6.265, 9.072, -9.89], [4.717, 6.331, -9.877], [1.597, 2.763, -10.548], [3.13, 9.098, -9.838], [4.708, 0.905, -7.942], [6.282, 9.078, -7.919], [6.304, 3.646, -7.948], [1.565, 6.362, -7.93], [1.579, 2.723, -7.298], [3.134, 9.091, -7.901], [3.148, 3.643, -7.959], [4.715, 6.339, -7.919], [4.723, 2.732, -7.298], [6.288, 10.902, -7.285], [4.711, 8.165, -7.267], [3.132, 10.914, -7.275], [3.134, 5.446, -7.272], [1.561, 8.173, -7.26], [0.001, 5.447, -7.263], [1.564, 0.911, -7.975], [6.29, 5.448, -5.373], [1.567, 8.174, -5.37], [-0.002, 0.006, -5.384], [1.574, 2.724, -5.393], [3.141, 5.447, -5.378], [4.715, 8.172, -5.374], [3.139, 10.906, -5.38], [4.718, 2.728, -5.392], [4.715, 6.356, -4.806], [-0.005, 9.086, -4.807], [4.716, 0.914, -4.814], [0.001, 3.631, -4.813], [1.571, 6.358, -4.804], [3.142, 9.086, -4.809], [1.568, 0.914, -4.81], [3.145, 3.631, -4.813], [4.718, 6.356, -2.846], [0.0, 9.08, -2.846], [4.718, 0.908, -2.846], [0.0, 3.632, -2.846], [1.573, 6.356, -2.846], [3.145, 9.08, -2.846], [1.573, 0.908, -2.846], [3.145, 3.632, -2.846], [6.291, 5.448, -2.178], [1.573, 8.172, -2.178], [0.0, 0.0, -2.178], [1.573, 2.724, -2.178], [3.145, 5.448, -2.178], [4.718, 8.172, -2.178], [3.145, 10.896, -2.178], [4.718, 2.724, -2.178], [6.291, 5.448, -0.286], [1.573, 8.172, -0.286], [0.0, 0.0, -0.286], [1.573, 2.724, -0.286], [3.145, 5.448, -0.286], [4.718, 8.172, -0.286], [3.145, 10.896, -0.286], [4.718, 2.724, -0.286], [4.718, 6.356, 0.286], [0.0, 9.08, 0.286], [4.718, 0.908, 0.286], [0.0, 3.632, 0.286], [1.573, 6.356, 0.286], [3.145, 9.08, 0.286], [1.573, 0.908, 0.286], [3.145, 3.632, 0.286], [4.718, 6.356, 2.252], [0.0, 9.08, 2.252], [4.718, 0.908, 2.252], [0.0, 3.632, 2.252], [1.573, 6.356, 2.252], [3.145, 9.08, 2.252], [1.573, 0.908, 2.252], [3.145, 3.632, 2.252], [6.291, 5.448, 2.919], [1.573, 8.172, 2.919], [0.0, 0.0, 2.919], [1.573, 2.724, 2.919], [3.145, 5.448, 2.919], [4.718, 8.172, 2.919], [3.145, 10.896, 2.919], [4.718, 2.724, 2.919], [6.28, 5.45, 4.813], [1.575, 8.178, 4.81], [0.004, 0.008, 4.816], [1.572, 2.721, 4.818], [3.141, 5.446, 4.818], [4.721, 8.172, 4.815], [3.142, 10.904, 4.818], [4.712, 2.725, 4.817], [4.708, 6.357, 5.387], [0.005, 9.092, 5.376], [4.72, 0.91, 5.393], [-0.003, 3.628, 5.375], [1.564, 6.36, 5.368], [3.15, 9.089, 5.371], [1.571, 0.912, 5.415], [3.14, 3.628, 5.402], [0.001, 3.619, 7.329], [1.552, 6.351, 7.321], [3.175, 9.104, 7.326], [0.011, 9.102, 7.333], [4.72, 0.906, 7.356], [3.119, 3.628, 7.382], [4.687, 6.352, 7.366], [1.572, 0.921, 7.403], [1.595, 8.183, 7.956], [4.744, 8.189, 7.966], [6.278, 5.427, 7.969], [3.096, 5.448, 8.005], [4.726, 2.721, 8.02], [3.157, 0.007, 8.033], [1.541, 2.738, 8.068], [6.279, 10.9, 8.059], [1.689, 8.215, 9.813], [6.162, 5.476, 9.842], [4.707, 8.114, 9.861], [4.681, 2.743, 9.899], [3.141, 5.435, 9.926], [3.125, 10.87, 9.952], [0.049, 0.062, 9.964], [1.589, 2.711, 10.006], [4.66, 6.356, 10.325], [1.438, 6.413, 10.408], [3.152, 3.618, 10.425], [0.087, 9.095, 10.44], [3.221, 9.064, 10.45], [1.596, 0.914, 10.452], [4.724, 0.925, 10.572], [6.25, 3.677, 10.616], [1.055, 6.61, 12.112], [0.185, 8.717, 12.112], [4.309, 1.191, 12.29], [5.788, 3.835, 12.333], [3.598, 3.297, 12.408], [3.695, 8.859, 12.406], [2.07, 0.96, 12.461], [2.652, 5.243, 12.829], [1.914, 9.826, 13.211], [3.941, 6.904, 13.404], [0.866, 2.431, 13.506], [5.893, 5.979, 13.842], [5.873, 0.66, 13.919], [4.832, 9.612, 14.084], [3.612, 3.347, 14.592], [1.479, 5.275, 14.636], [6.087, 7.973, 14.952], [2.75, 6.939, 15.349], [4.841, 1.773, 15.502], [1.699, 8.874, 15.539], [1.673, 3.343, 15.613], [4.86, 4.94, 15.489], [0.606, 10.763, 15.741], [3.685, 9.629, 15.975], [6.002, 3.38, 16.507], [1.834, 1.428, 16.672], [4.936, 7.992, 16.878], [3.796, 0.651, 17.16], [3.822, 6.102, 17.151], [2.722, 4.18, 17.422], [5.741, 10.737, 17.663], [1.58, 8.795, 17.814], [3.936, 2.559, 18.35], [0.652, 1.434, 18.58], [2.755, 7.217, 18.783], [5.895, 3.362, 18.82], [5.911, 8.808, 18.788], [2.785, 10.396, 18.796], [4.852, 5.297, 19.033], [1.563, 4.183, 19.276], [3.951, 8.824, 19.766], [6.05, 6.89, 19.955], [2.783, 2.573, 20.225], [1.726, 6.095, 20.442], [1.706, 0.655, 20.372], [0.593, 9.663, 20.671], [3.698, 5.299, 20.969], [5.78, 3.287, 21.14], [1.859, 8.036, 21.59], [4.892, 6.897, 21.894], [0.66, 1.683, 22.15], [3.83, 8.828, 22.05], [3.822, 3.369, 22.081], [0.711, 4.922, 22.074], [2.74, 10.747, 22.167]]}}, {"contact_face": "(211)", "contact_strains_percent": [-1.2, -6.8], "area_angstrom2": 68.5, "formula": "Al40Ga32N72Ni17P46", "electron_barrier_eV": 1.62, "hole_barrier_eV": 2.56, "interface_energy_J_per_m2": 2.11, "rough_electron_barrier_at_the_opposite_face_eV": 0.81, "k_mesh": [4, 4, 1], "largest_force_eV_per_angstrom": 0.111, "relaxation_settled": true, "thickest_mixed_layer_angstrom": 0.0, "contact_atoms": 63, "contact_atoms_over_3.6_angstrom_from_the_semiconductors": 45, "structure_from_the_learned_potential": {"lattice_angstrom": [[6.291, 0.0, 0.0], [0.0, 10.896, 0.0], [1.264, 4.378, 36.587]], "species": ["P", "P", "P", "P", "P", "Ni", "P", "Ni", "P", "Ni", "Ni", "P", "P", "P", "P", "P", "Al", "Al", "Al", "Al", "Al", "Al", "Al", "N", "N", "N", "N", "N", "N", "N", "N", "Al", "Ga", "Ga", "Ga", "Ga", "Ga", "Ga", "Ga", "Ga", "N", "N", "N", "N", "N", "N", "N", "N", "Al", "Al", "Al", "Al", "Al", "Al", "Al", "Al", "N", "N", "N", "N", "N", "N", "N", "N", "Ga", "Ga", "Ga", "Ga", "Ga", "Ga", "Ga", "Ga", "N", "N", "N", "N", "N", "N", "N", "N", "Al", "Al", "Al", "Al", "Al", "Al", "Al", "Al", "N", "N", "N", "N", "N", "N", "N", "N", "Ga", "Ga", "Ga", "Ga", "Ga", "Ga", "Ga", "Ga", "N", "N", "N", "N", "N", "N", "N", "N", "Al", "Al", "Al", "Al", "Al", "Al", "Al", "Al", "N", "N", "N", "N", "N", "N", "N", "N", "Ga", "Ga", "Ga", "Ga", "Ga", "Ga", "Ga", "Ga", "N", "N", "N", "N", "N", "N", "N", "N", "Al", "Al", "Al", "Al", "Al", "Al", "Al", "Al", "N", "N", "N", "N", "N", "N", "N", "N", "P", "P", "Ni", "P", "P", "Ni", "Ni", "P", "P", "P", "P", "Ni", "Ni", "P", "P", "P", "P", "P", "P", "Ni", "Ni", "P", "P", "P", "P", "P", "P", "Ni", "Ni", "P", "P", "P", "P", "P", "P", "Ni", "Ni", "P", "P", "P", "P", "P", "P", "Ni", "Ni", "P", "P"], "cartesian_positions_angstrom": [[4.916, 9.22, -16.559], [-0.989, 5.796, -15.419], [2.856, 0.658, -14.574], [6.071, 7.25, -13.975], [-0.214, 1.78, -14.701], [0.94, 5.258, -14.443], [1.492, 8.573, -14.578], [0.768, -0.183, -14.538], [4.212, 4.576, -13.889], [4.636, 8.531, -13.0], [4.998, 2.708, -12.987], [2.565, 5.612, -12.909], [6.062, 4.565, -12.681], [5.727, 10.414, -12.713], [2.602, 7.82, -12.735], [3.933, 0.887, -12.625], [3.075, 5.436, -10.498], [6.23, 5.424, -10.45], [6.291, 10.861, -10.436], [4.742, 2.709, -10.559], [1.63, 8.154, -10.468], [3.197, 0.054, -10.435], [4.735, 8.219, -10.61], [4.659, 6.369, -9.999], [0.05, 9.041, -9.918], [1.577, 0.892, -9.938], [3.154, 3.623, -9.95], [1.517, 6.336, -9.921], [3.172, 9.13, -9.923], [6.261, 3.629, -9.82], [4.765, 0.928, -9.842], [1.549, 2.726, -10.048], [4.697, 6.38, -7.969], [1.554, 6.358, -7.925], [0.013, 9.053, -7.936], [4.735, 0.912, -7.89], [3.165, 9.084, -7.937], [3.183, 3.65, -7.899], [6.251, 3.652, -7.85], [1.577, 0.858, -7.874], [1.579, 2.719, -7.344], [4.725, 8.171, -7.294], [3.139, 5.459, -7.301], [1.594, 8.17, -7.292], [6.263, 5.474, -7.286], [6.294, 10.871, -7.274], [3.161, -0.005, -7.272], [4.708, 2.719, -7.244], [6.284, 5.461, -5.371], [1.581, 8.173, -5.378], [0.004, -0.013, -5.363], [1.578, 2.725, -5.384], [3.144, 5.457, -5.377], [4.721, 8.169, -5.38], [3.152, 10.89, -5.362], [4.715, 2.721, -5.346], [4.713, 6.356, -4.819], [0.003, 9.071, -4.82], [4.724, 0.903, -4.815], [0.006, 3.633, -4.834], [1.57, 6.356, -4.826], [3.151, 9.078, -4.82], [1.575, 0.912, -4.831], [3.14, 3.637, -4.828], [4.718, 6.356, -2.846], [0.0, 9.08, -2.846], [4.718, 0.908, -2.846], [0.0, 3.632, -2.846], [1.573, 6.356, -2.846], [3.145, 9.08, -2.846], [1.573, 0.908, -2.846], [3.145, 3.632, -2.846], [6.291, 5.448, -2.178], [1.573, 8.172, -2.178], [0.0, 0.0, -2.178], [1.573, 2.724, -2.178], [3.145, 5.448, -2.178], [4.718, 8.172, -2.178], [3.145, 10.896, -2.178], [4.718, 2.724, -2.178], [6.291, 5.448, -0.286], [1.573, 8.172, -0.286], [0.0, 0.0, -0.286], [1.573, 2.724, -0.286], [3.145, 5.448, -0.286], [4.718, 8.172, -0.286], [3.145, 10.896, -0.286], [4.718, 2.724, -0.286], [4.718, 6.356, 0.286], [0.0, 9.08, 0.286], [4.718, 0.908, 0.286], [0.0, 3.632, 0.286], [1.573, 6.356, 0.286], [3.145, 9.08, 0.286], [1.573, 0.908, 0.286], [3.145, 3.632, 0.286], [4.718, 6.356, 2.252], [0.0, 9.08, 2.252], [4.718, 0.908, 2.252], [0.0, 3.632, 2.252], [1.573, 6.356, 2.252], [3.145, 9.08, 2.252], [1.573, 0.908, 2.252], [3.145, 3.632, 2.252], [6.291, 5.448, 2.919], [1.573, 8.172, 2.919], [0.0, 0.0, 2.919], [1.573, 2.724, 2.919], [3.145, 5.448, 2.919], [4.718, 8.172, 2.919], [3.145, 10.896, 2.919], [4.718, 2.724, 2.919], [6.298, 5.449, 4.81], [1.575, 8.17, 4.812], [-0.0, -0.002, 4.8], [1.57, 2.726, 4.803], [3.148, 5.452, 4.808], [4.719, 8.172, 4.804], [3.147, 10.893, 4.807], [4.718, 2.727, 4.805], [4.724, 6.362, 5.39], [-0.005, 9.084, 5.403], [4.722, 0.904, 5.392], [-0.002, 3.628, 5.388], [1.578, 6.358, 5.395], [3.15, 9.079, 5.4], [1.567, 0.902, 5.39], [3.141, 3.631, 5.384], [1.565, 0.911, 7.331], [4.72, 0.916, 7.334], [4.738, 6.357, 7.34], [6.286, 9.078, 7.352], [3.131, 3.637, 7.333], [6.282, 3.628, 7.342], [3.145, 9.073, 7.352], [1.587, 6.36, 7.358], [0.008, 5.444, 7.997], [1.561, 8.19, 8.016], [3.145, 0.013, 8.0], [3.179, 5.453, 8.008], [4.695, 2.719, 8.002], [1.565, 2.707, 8.017], [4.723, 8.172, 8.08], [6.286, 10.896, 8.079], [3.142, 10.856, 9.847], [0.128, 5.416, 9.878], [1.615, 8.109, 9.897], [4.667, 2.821, 9.87], [3.109, 5.443, 9.894], [1.552, 2.763, 9.904], [-0.002, 0.007, 9.94], [4.673, 8.196, 9.96], [1.613, 6.358, 10.411], [6.263, 3.613, 10.396], [3.103, 9.119, 10.45], [3.084, 3.653, 10.468], [4.69, 0.922, 10.498], [4.817, 6.311, 10.542], [1.595, 0.911, 10.56], [6.28, 9.069, 10.605], [4.577, 1.276, 12.192], [5.014, 6.252, 12.241], [6.015, 3.07, 12.246], [1.95, 0.707, 12.267], [0.352, 9.03, 12.319], [2.423, 4.219, 12.287], [2.542, 9.488, 12.406], [3.468, 7.625, 12.9], [4.405, 4.239, 13.106], [5.344, 10.51, 13.412], [2.095, 6.043, 13.447], [0.179, 7.015, 13.788], [0.389, 1.375, 13.901], [1.184, 3.435, 13.883], [2.524, 9.639, 14.606], [4.611, 7.688, 14.727], [0.036, 5.052, 14.948], [3.29, 6.068, 15.41], [1.308, 0.305, 15.523], [4.417, 9.632, 15.666], [4.39, 4.19, 15.484], [1.241, 8.066, 15.499], [5.501, 2.234, 15.66], [2.401, 3.369, 15.84], [0.107, 9.631, 16.547], [4.263, 0.69, 16.608], [1.197, 5.03, 16.809], [2.318, 1.466, 17.13], [2.254, 6.942, 17.196], [3.402, 8.829, 17.554], [0.403, 2.216, 17.664], [4.451, 4.255, 17.75], [2.195, 10.463, 18.465], [5.362, 0.686, 18.565], [3.302, 5.788, 18.801], [0.156, 4.256, 18.568], [0.192, 9.68, 18.854], [3.245, 2.698, 18.727], [1.198, 7.711, 19.083], [4.564, 8.747, 19.44], [2.025, 4.202, 19.771], [-0.04, 6.08, 19.921], [3.359, 10.421, 20.38], [4.308, 6.796, 20.459], [4.206, 1.541, 20.281], [5.188, 3.081, 21.806], [2.391, 7.693, 21.021]]}, "structure_relaxed_in_r2scan": {"lattice_angstrom": [[6.291, 0.0, 0.0], [0.0, 10.896, 0.0], [1.332, 4.35, 36.591]], "species": ["P", "P", "P", "P", "P", "Ni", "P", "Ni", "P", "Ni", "Ni", "P", "P", "P", "P", "P", "Al", "Al", "Al", "Al", "Al", "Al", "Al", "N", "N", "N", "N", "N", "N", "N", "N", "Al", "Ga", "Ga", "Ga", "Ga", "Ga", "Ga", "Ga", "Ga", "N", "N", "N", "N", "N", "N", "N", "N", "Al", "Al", "Al", "Al", "Al", "Al", "Al", "Al", "N", "N", "N", "N", "N", "N", "N", "N", "Ga", "Ga", "Ga", "Ga", "Ga", "Ga", "Ga", "Ga", "N", "N", "N", "N", "N", "N", "N", "N", "Al", "Al", "Al", "Al", "Al", "Al", "Al", "Al", "N", "N", "N", "N", "N", "N", "N", "N", "Ga", "Ga", "Ga", "Ga", "Ga", "Ga", "Ga", "Ga", "N", "N", "N", "N", "N", "N", "N", "N", "Al", "Al", "Al", "Al", "Al", "Al", "Al", "Al", "N", "N", "N", "N", "N", "N", "N", "N", "Ga", "Ga", "Ga", "Ga", "Ga", "Ga", "Ga", "Ga", "N", "N", "N", "N", "N", "N", "N", "N", "Al", "Al", "Al", "Al", "Al", "Al", "Al", "Al", "N", "N", "N", "N", "N", "N", "N", "N", "P", "P", "Ni", "P", "P", "Ni", "Ni", "P", "P", "P", "P", "Ni", "Ni", "P", "P", "P", "P", "P", "P", "Ni", "Ni", "P", "P", "P", "P", "P", "P", "Ni", "Ni", "P", "P", "P", "P", "P", "P", "Ni", "Ni", "P", "P", "P", "P", "P", "P", "Ni", "Ni", "P", "P"], "cartesian_positions_angstrom": [[5.208, 9.114, -16.356], [-0.989, 5.732, -15.418], [2.871, 0.619, -14.575], [6.004, 7.249, -14.048], [-0.188, 1.743, -14.679], [0.935, 5.247, -14.453], [1.448, 8.556, -14.578], [0.811, -0.193, -14.552], [4.236, 4.528, -13.831], [4.607, 8.527, -13.011], [5.076, 2.684, -12.946], [2.574, 5.593, -12.94], [6.127, 4.537, -12.659], [5.76, 10.365, -12.741], [2.583, 7.832, -12.749], [3.988, 0.867, -12.672], [3.075, 5.433, -10.531], [6.234, 5.431, -10.458], [6.288, 10.857, -10.478], [4.755, 2.702, -10.577], [1.621, 8.159, -10.493], [3.21, 0.056, -10.494], [4.729, 8.224, -10.632], [4.656, 6.368, -9.981], [0.044, 9.042, -9.903], [1.58, 0.906, -9.953], [3.137, 3.615, -9.954], [1.527, 6.344, -9.91], [3.162, 9.135, -9.918], [6.264, 3.637, -9.794], [4.767, 0.921, -9.834], [1.522, 2.735, -10.239], [4.694, 6.374, -7.987], [1.556, 6.358, -7.942], [0.014, 9.056, -7.953], [4.735, 0.911, -7.911], [3.159, 9.092, -7.961], [3.161, 3.634, -7.94], [6.266, 3.643, -7.863], [1.577, 0.883, -7.924], [1.58, 2.716, -7.291], [4.719, 8.172, -7.289], [3.137, 5.447, -7.297], [1.593, 8.169, -7.28], [6.264, 5.474, -7.274], [6.304, 10.878, -7.272], [3.152, 0.002, -7.271], [4.702, 2.723, -7.245], [6.282, 5.462, -5.378], [1.579, 8.172, -5.385], [0.005, -0.008, -5.376], [1.576, 2.722, -5.38], [3.143, 5.451, -5.389], [4.718, 8.171, -5.39], [3.148, 10.893, -5.376], [4.712, 2.724, -5.36], [4.71, 6.359, -4.809], [0.002, 9.076, -4.812], [4.722, 0.905, -4.807], [0.002, 3.636, -4.817], [1.572, 6.357, -4.814], [3.149, 9.081, -4.81], [1.575, 0.909, -4.81], [3.141, 3.637, -4.809], [4.718, 6.356, -2.846], [0.0, 9.08, -2.846], [4.718, 0.908, -2.846], [0.0, 3.632, -2.846], [1.573, 6.356, -2.846], [3.145, 9.08, -2.846], [1.573, 0.908, -2.846], [3.145, 3.632, -2.846], [6.291, 5.448, -2.178], [1.573, 8.172, -2.178], [0.0, 0.0, -2.178], [1.573, 2.724, -2.178], [3.145, 5.448, -2.178], [4.718, 8.172, -2.178], [3.145, 10.896, -2.178], [4.718, 2.724, -2.178], [6.291, 5.448, -0.286], [1.573, 8.172, -0.286], [0.0, 0.0, -0.286], [1.573, 2.724, -0.286], [3.145, 5.448, -0.286], [4.718, 8.172, -0.286], [3.145, 10.896, -0.286], [4.718, 2.724, -0.286], [4.718, 6.356, 0.286], [0.0, 9.08, 0.286], [4.718, 0.908, 0.286], [0.0, 3.632, 0.286], [1.573, 6.356, 0.286], [3.145, 9.08, 0.286], [1.573, 0.908, 0.286], [3.145, 3.632, 0.286], [4.718, 6.356, 2.252], [0.0, 9.08, 2.252], [4.718, 0.908, 2.252], [0.0, 3.632, 2.252], [1.573, 6.356, 2.252], [3.145, 9.08, 2.252], [1.573, 0.908, 2.252], [3.145, 3.632, 2.252], [6.291, 5.448, 2.919], [1.573, 8.172, 2.919], [0.0, 0.0, 2.919], [1.573, 2.724, 2.919], [3.145, 5.448, 2.919], [4.718, 8.172, 2.919], [3.145, 10.896, 2.919], [4.718, 2.724, 2.919], [6.296, 5.451, 4.822], [1.573, 8.17, 4.824], [-0.003, -0.001, 4.809], [1.567, 2.727, 4.813], [3.145, 5.454, 4.818], [4.717, 8.173, 4.812], [3.146, 10.893, 4.816], [4.716, 2.729, 4.815], [4.722, 6.366, 5.382], [-0.007, 9.086, 5.395], [4.721, 0.907, 5.383], [-0.003, 3.631, 5.38], [1.577, 6.361, 5.391], [3.15, 9.08, 5.396], [1.568, 0.903, 5.38], [3.139, 3.635, 5.372], [1.566, 0.908, 7.334], [4.718, 0.918, 7.341], [4.735, 6.358, 7.346], [6.282, 9.078, 7.357], [3.128, 3.64, 7.336], [6.279, 3.626, 7.353], [3.147, 9.076, 7.366], [1.587, 6.362, 7.376], [0.004, 5.445, 7.978], [1.56, 8.196, 8.001], [3.146, 0.012, 7.991], [3.178, 5.453, 7.997], [4.689, 2.722, 7.976], [1.566, 2.704, 7.993], [4.722, 8.17, 8.072], [6.287, 10.895, 8.054], [3.144, 10.868, 9.863], [0.117, 5.411, 9.879], [1.607, 8.12, 9.907], [4.66, 2.82, 9.866], [3.111, 5.439, 9.914], [1.551, 2.764, 9.902], [-0.002, 0.007, 9.934], [4.673, 8.188, 9.977], [1.606, 6.364, 10.358], [6.259, 3.607, 10.339], [3.106, 9.124, 10.426], [3.079, 3.654, 10.449], [4.701, 0.935, 10.445], [4.807, 6.305, 10.528], [1.588, 0.909, 10.535], [6.283, 9.075, 10.586], [4.676, 1.314, 12.17], [5.03, 6.255, 12.257], [6.07, 3.117, 12.233], [1.95, 0.73, 12.27], [0.389, 9.034, 12.326], [2.422, 4.168, 12.333], [2.559, 9.504, 12.405], [3.518, 7.667, 12.902], [4.411, 4.227, 13.089], [5.342, 10.511, 13.369], [2.128, 6.06, 13.444], [0.205, 6.977, 13.872], [0.359, 1.364, 13.923], [1.191, 3.402, 13.934], [2.55, 9.631, 14.626], [4.647, 7.709, 14.738], [0.069, 5.018, 15.013], [3.315, 6.08, 15.413], [1.331, 0.312, 15.539], [4.414, 9.591, 15.76], [4.413, 4.199, 15.518], [1.259, 8.064, 15.527], [5.431, 2.214, 15.602], [2.449, 3.361, 15.898], [0.125, 9.626, 16.565], [4.234, 0.669, 16.65], [1.216, 4.997, 16.885], [2.29, 1.47, 17.168], [2.258, 6.915, 17.22], [3.403, 8.792, 17.594], [0.309, 2.27, 17.525], [4.493, 4.221, 17.8], [2.191, 10.457, 18.5], [5.412, 0.749, 18.594], [3.346, 5.801, 18.803], [0.205, 4.187, 18.678], [0.193, 9.68, 18.89], [3.268, 2.665, 18.765], [1.208, 7.696, 19.078], [4.585, 8.724, 19.476], [2.101, 4.204, 19.799], [-0.006, 6.036, 19.974], [3.405, 10.41, 20.387], [4.34, 6.764, 20.462], [4.228, 1.528, 20.336], [5.205, 2.974, 21.77], [2.437, 7.652, 21.026]]}}], "notes_on_the_results": {"notes": ["the search could add or remove atoms at the chemical potentials given, as if from a reservoir, and the interface energy includes what that gained; had the two crystals been their only source, with pure elements left over or the alloy's proportions shifted, the same cells would give 2.14 J/m², or less if those elements reacted in turn"]}, "run_times": ["structure search with the learned potential PET-MAD, 2 runs (207 to 217 atoms): 889 to 1,371 s each on 16 vCPUs (AMD EPYC).", "r²SCAN relaxation in our DFT code, 2 runs (207 to 217 atoms): 587 to 634 s each on 16 vCPUs (Intel Xeon).", "r²SCAN single point in our DFT code (217 atoms): 2,983 s on 16 vCPUs (Intel Xeon).", "r²SCAN single point in our DFT code (207 atoms): 224 s on 16 vCPUs (Intel Xeon)."]}